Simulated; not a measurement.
{"film": "amorphous In–Ga–Zn oxide (In:Ga:Zn = 2:1:3)", "defect": "one added H", "method": "Plane-wave PAW DFT in VASP 6.6.1, with the potentials In_d, Ga_d_GW, Zn, O and H, at 450 eV, in a periodic amorphous cell of about 72 metal atoms, made self-consistent at the one k-point (¼, ¼, ¼). Each run begins with a rough one in PBEsol, which in a charged cell gives a BRMIX warning, as it starts from neutral atoms. Every run is a single point at a structure that r²SCAN relaxed in our DFT code, in a cell that a learned potential had quenched. A defect's structure is a minimum from a search about one site. It needn't be the lowest there, nor its charge the stable one. The cell has one defect for about 100 O, and a uniform background cancels any charge. Its O are matched to the perfect film's by the least movement, which also names any vacant site, and a distance from the defect is from the nearest of that site and its H. r²SCAN and LAK are meta-GGAs, and HSE06 is a screened hybrid. A quadrupole coupling, as NMR sees it, is C_Q = eQV_zz/h, where V_zz is the largest principal value in size of the electric field gradient at the nucleus, with the atoms at rest and no spin. η is that tensor's asymmetry, from 0 to 1, and near 1 the sign of C_Q means little. Q is 2.85783 for ²H, −25.58 for ¹⁷O, 772 for ¹¹⁵In, 107 for ⁷¹Ga and 122 for ⁶⁷Zn, in mb (Pyykkö, Mol. Phys. 116, 1328, 2018), the last good to 8%. The cores are frozen, so their polarisation is left out. The atoms described are any H, any hydroxyl's O, the nearest metal to any H on metal and, where electrons are trapped, the nearby metal or pair of metals whose spheres gain most s electrons in r²SCAN. Beside an H, those must also match the metals that hold the electrons in our DFT code. If that leaves no O or no metal, the most changed one is added, which is that within 4 Å whose 1s level the defect moves most, up or down. In, Ga and Zn count as bonded to O within 2.65, 2.35 and 2.5 Å, and to H within 2.45, 2.2 and 2.25, and H to O within 1.3.", "film's_making": "The film is modelled by 7 cubic, periodic and stoichiometric cells of 162 atoms, with no surface and no hydrogen of their own. A learned potential cooled each from a melt, at 10 K/ps from 1,900 to 700 K, at no pressure. 3 more of this film's cells were dropped for beginning to crystallise. r²SCAN relaxed the cells to zero pressure, though a cube keeps a shear stress of about 1 GPa, and aged them: it put a vacancy (neutral, and +2) or a proton at each O, or a hydride beside each metal atom, relaxed, undid that and relaxed again, and kept any form that was over 0.04 eV lower with no O–O or metal–metal bond. A wider search can still find lower ones. A sputtered or ALD film isn't made so, and its structure may differ.", "known_errors": "Against PySCF's r²SCAN with all electrons in 11 small molecules, the gradients at In, Ga and Zn were on average 10 to 12% too small with the usual potentials, and 2 to 4% with semicore ones, which free the next s and p shells. With either they were about 4% too small at O, and 3% too large at H. In four cells of amorphous InGaZnO₄, semicore potentials raised In's by 10%, Ga's by 9% and Zn's by 4%. No value here is corrected for that. In five defects' cells with the usual potentials, a cutoff of 600 eV or four k-points moved an element's in r²SCAN by under 1% on average. No larger cell was tried, and no second code has repeated a film.", "lab_check": "Against seven measured couplings of Zn, Ga and O in crystalline oxides and hydroxides, r²SCAN's median miss was 20%, which misses our bar of 15%, LAK's 20% and HSE06's 18%. r²SCAN's were 20 to 26% too small at three Ga, 43% at the one Zn, and up to 17% too large at three O. With semicore potentials, which we tried afterwards, its median miss was 18%. We found none at In or H, or in a film.", "series": "Quadrupole couplings: added H atoms in amorphous In–Ga–Zn oxide (In:Ga:Zn = 2:1:3)", "cell": {"name": "cell 6, site 119", "atoms_with_no_defect": "In24 Ga12 Zn36 O90", "side_Å": 12.56, "film's_density_g/cm³": 6.06}, "charge": "+1", "hydrogen_is": "a hydroxyl", "atoms_within_4_Å_of_the_defect_or_described_below,_by_their_numbers_in_this_cell,_xyz_in_Å": "H 162: 0.00 0.00 0.00; O 141: -0.11 -0.67 -0.79; O 120: 0.37 1.01 1.03; In 11: 1.94 -0.74 -1.12; Zn 66: -0.87 -2.27 0.27; Zn 36: -1.36 1.95 0.87; Zn 69: -2.13 -0.28 -1.39; Zn 63: 0.27 0.00 2.69; O 157: -1.97 1.68 -1.05; Zn 41: -0.29 1.86 -2.09; O 140: -0.79 -1.65 2.14; Zn 58: 2.22 1.53 1.15; O 131: 1.68 1.22 -2.18; O 151: -2.64 -1.53 0.03; O 119: 1.89 -2.41 0.61; O 142: 3.36 0.10 0.26; Zn 38: -2.72 -0.93 2.02; O 105: -2.74 1.13 1.92; O 92: 2.03 -1.18 2.88; O 85: -2.06 -1.25 -3.12; O 123: -0.19 -3.96 -0.47", "nuclei": [{"nucleus": "²H of atom 162", "is": "a hydroxyl's H", "neighbours_(and_how_many_O_each_metal_has)": "nearest O at 1.037 and 1.49 Å; its O has Zn at 2.06 Å (4 O), In at 2.08 Å (5 O), Zn at 2.14 Å (5 O)", "C_Q_MHz": {"r²SCAN": 0.122, "LAK": 0.116, "HSE06": 0.121}, "η": {"r²SCAN": 0.14, "LAK": 0.15, "HSE06": 0.14}}, {"nucleus": "¹⁷O of atom 141", "is": "a hydroxyl's O", "neighbours_(and_how_many_O_each_metal_has)": "Zn at 2.06 Å (4 O), In at 2.08 Å (5 O), Zn at 2.14 Å (5 O); H at 1.037 Å", "from_the_defect_Å": 1.04, "in_the_perfect_film": "Zn at 2.04 Å (4 O), Ga at 2.06 Å (5 O), In at 2.08 Å (6 O), Zn at 2.13 Å (5 O)", "moved_from_there_Å": 0.94, "in_the_perfect_film_in_r²SCAN": {"C_Q_MHz": 2.78, "η": 0.78}, "C_Q_MHz": {"r²SCAN": 3.63, "LAK": 3.69, "HSE06": 3.73}, "η": {"r²SCAN": 0.47, "LAK": 0.68, "HSE06": 0.39}}, {"nucleus": "¹¹⁵In of atom 11", "is": "the most changed metal within 4 Å", "neighbours": "O at 2.06, 2.08, 2.16, 2.25 and 2.40 Å; nearest metal Zn at 3.23 Å", "from_the_defect_Å": 2.36, "in_the_perfect_film": "O at 2.08, 2.19, 2.20, 2.28, 2.29 and 2.48 Å; nearest metal Zn at 3.05 Å", "moved_from_there_Å": 0.39, "in_the_perfect_film_in_r²SCAN": {"C_Q_MHz": -206, "η": 0.82}, "C_Q_MHz": {"r²SCAN": -222, "LAK": -219, "HSE06": -233}, "η": {"r²SCAN": 0.87, "LAK": 0.88, "HSE06": 0.86}}], "other_atoms_within_4_Å": {"columns": "the atom (and its neighbours), its distance from the defect in Å, C_Q in MHz in the perfect film in r²SCAN, the same here in r²SCAN, LAK and HSE06, and η here in r²SCAN", "rows": ["O 120 (Zn3, was InZn3) 1.49 2.56 -3.14 -2.97 -3.24 0.81", "Zn 66 (4 O) 2.45 19.8 14.8 15.3 15.7 0.91", "Zn 36 (4 O) 2.53 -12.5 -10.7 -10.9 -11.1 0.18", "Zn 69 (5 O) 2.56 9.8 -7.4 -7.5 -7.8 0.89", "Zn 63 (5 O, was 4 O) 2.71 -21.3 -25.4 -25.8 -26.3 0.70", "O 157 (GaZn3) 2.79 -3.16 2.93 2.85 -3.02 0.99", "Zn 41 (4 O) 2.81 23.7 23.1 23.6 23.4 0.46", "O 140 (InZn3) 2.81 2.82 3.08 2.90 3.25 0.70", "Zn 58 (4 O) 2.93 25.3 22.3 22.8 22.5 0.91", "O 131 (InGaZn2) 3.01 2.14 2.33 2.19 2.46 0.05", "O 151 (InZn3) 3.05 -2.35 -2.28 -2.09 -2.45 0.95", "O 119 (In3Zn) 3.12 -1.87 1.92 1.75 2.11 0.88", "O 142 (InGaZn2) 3.38 -2.48 -2.23 -2.12 -2.35 0.55", "Zn 38 (5 O) 3.52 17.3 15.3 15.8 15.4 0.68", "O 105 (In2Zn2) 3.54 -2.84 -2.39 -2.29 -2.53 0.78", "O 92 (InZn3) 3.72 1.20 1.29 1.26 1.37 0.71", "O 85 (InGaZn2) 3.94 1.69 1.19 1.12 1.24 0.66", "O 123 (InGaZn2) 3.99 2.06 2.36 2.26 2.44 0.70"]}, "run_times": ["r²SCAN ground state, with core levels and field gradients, in VASP, 2 runs (162 to 163 atoms): 612 to 740 s each on 16 vCPUs (AMD EPYC, Intel Xeon).", "LAK ground state, with core levels and field gradients, in VASP (163 atoms): 814 s on 16 vCPUs (AMD EPYC).", "HSE06 ground state, with core levels and field gradients, in VASP (163 atoms): 3,287 s on 16 vCPUs (Intel Xeon)."]}